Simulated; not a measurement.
{"formula": "Y2RhSbO7", "space_group": "Imma", "property": "band gap under pressure", "method": {"name": "r²SCAN, from cells of slightly less and more volume with the shape and atoms relaxed, at 0 K", "program": "dft", "known_error": "In our tests of r²SCAN on nine mostly stiff crystals without moments, the gap's dE/d ln V was on average 1.0 eV from the measured one and its dE/dP 7 meV per GPa, though a soft crystal's error per GPa can be many times that."}, "notes": ["The slopes leave out spin–orbit coupling, which can change them.", "The remaining notes are on the crystal's structure and ground state.", "In our tests on compounds of Rh, Ir, Pd, Pt or Au with oxygen or a halogen, the gap in r²SCAN was typically 30 to 50% narrower than HSE06's, which may itself be too wide."], "structure": {"cell": {"a": 7.197, "b": 7.319, "c": 10.195}, "sites": [["Y", "4a", 0, 0, 0], ["Y", "4c", 0.25, 0.25, 0.25], ["Rh", "4d", 0.25, 0.25, 0.75], ["Sb", "4b", 0, 0, 0.5], ["O", "4e", 0, 0.25, 0.1286], ["O", "4e", 0, 0.25, 0.4232], ["O", "4e", 0, 0.25, 0.8486], ["O", "16j", 0.2056, 0.0332, 0.6261]], "relaxed_in": "r²SCAN", "starting_structure": "a guess, made by putting other elements into another crystal's structure, and relaxing or resizing it with learned potentials"}, "values": {"gap_slope_with_pressure_meV_per_GPa": 18.4, "gap_slope_with_log_volume_eV": -3.6, "least_direct_gap_slope_with_log_volume_eV": -2.33, "hydrostatic_bulk_modulus_GPa": 195}, "ground_state": {"method": "r²SCAN", "program": "dft", "energy_above_hull_meV_per_atom": 0, "band_gap_eV": 1.36, "band_gap_with_spin_orbit_eV": 1.36, "magnetic_order": "none"}, "notes_on_the_results": {"notes": ["With 2% less and more volume (steps of 0.02 in ln V), and the shape and atoms relaxed, the pressure changes by +4.07 and −3.73 GPa, which is a bulk modulus of 195 GPa. Each 1% of volume changes a by 0.38%, b by 0.28% and c by 0.34%.", "The r²SCAN gap changes by +73 meV when squeezed and by −71 meV when stretched, so dE/d ln V is −3.60 eV and dE/dP is 18.4 meV per GPa.", "The least direct gap changes by +47 meV when squeezed and by −46 meV when stretched, so its dE/d ln V is −2.33 eV and its dE/dP is 11.9 meV per GPa."]}, "run_times": {"this_property": ["r²SCAN relaxation in a fixed cell, 6 runs (22 atoms, 144 k-points): from 11 s (1 step) to 21 s (4 steps) on 16 vCPUs (AMD EPYC), summing to 95 s.", "r²SCAN single point with band energies, 3 runs (22 atoms, bands at 18 k-points): from 17 s (48 k-points) to 19 s (45 k-points) on 4 vCPUs (AMD EPYC), summing to 53 s.", "Together these used 29 vCPU-minutes."]}}